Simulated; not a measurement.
{"series": "Scattering at the faces of NiSi (MnP type), with a thin quenched layer of Al2O3", "what_changes": "the face", "about": "These values are gathered from the members' own records, and the series may have further members that aren't given here. A pair of members is compared in the methods that have both. The methods disagree on it if two put it in opposite orders, each by more than any stated margin, and it's otherwise too close to tell if one is within that margin. Signs are counted likewise. A percentage is null where the mean size is within the margin. Agreement between methods doesn't show that they're right.", "quantities": [{"quantity": "drift_lost", "methods_and_checks": ["Plane-wave PAW DFT in the DFT code gave the probabilities with which the face reflects each Bloch state at the Fermi level of a half-infinite crystal into each other one. Boltzmann's equation then gave what that costs a current along the face, with the crystal's own band velocities and one mean free path for all states. Nothing is fitted. Structures were relaxed in r²SCAN (with rVV10 under a sheet), in cells about 1 nm wide, but for steps and ordered layers. A learned potential first relaxed any defects and roughness, and annealed or melted any cover that was laid at random, which may have ordered. All methods share those structures. Faces and their endings were chosen by their geometry, and not by their energies. drift_lost is 0 for a face that keeps every electron's velocity along it, and 1 for a diffuse one, and it passes 1 where electrons are turned back. One minus it is the specularity that gives a thick film the same resistivity under Fuchs' boundary condition on this crystal's own Fermi surface. That isn't the one that the free-electron formula would fit, nor the share that keeps its wavevector. The added resistivity times the thickness is for one such face on a film that is much thicker than the mean free path, and doesn't depend on that path. Both are means over the current's directions in the face, unless one is named. A point defect's cross-section is the rise in drift_lost over the flat bare face's, times the area for each defect. The atoms are frozen. Left out are roughness on scales beyond the cell, any conduction by surface states or by a covering layer itself, collisions while an electron lingers at the face, and a thin film's own quantised bands. This method missed its lab check. The main method differed from 14 measured rises in resistivity of thin single-crystal films, of 6 elemental metals, by a factor of 1.8 on average (all too low), with a guessed roughness or cover and the other face diffuse. In the one magnet it was over fourfold too low. It differed from 12 measured effects of covering or roughening a face by a factor of 2.0 on average, and on differences between one metal's covers did hardly better than predicting none. Nearly all of those measurements are from one laboratory. No compound has a firm check. Earlier calculations of scattering at faces missed too. For adsorbates in eight small cells, a cutoff of 570 eV, a thicker slab and a denser self-consistent mesh each moved drift_lost by at most 1.5%, four times the summed k-points by at most 3% (but one bare face's by 7%), and a deeper and finer relaxation by at most 6%. Cells 1.5 times as wide moved it by at most 3% for four rough faces and by +13% for an oxidised one, and raised four lone adsorbates' cross-sections by 0 to 23%. A smearing of 0.2 eV can itself change a face's reflections. Quantum wave packets, in tight-binding models fitted to DFT, were run on wide unrelaxed films 4 to 10 nm thick, with a lifetime of 15 fs. Their rise over the bulk's resistivity was the following multiple of this model's for the same finite film: 1.07 to 1.4 for rough Cu(111) and Cu(100), 1.4 to 1.6 for rough Rh(111), 1.6 to 2.4 for rough Mo(100), 0.8 to 0.9 for flat Cu(111), 1.2 to 1.3 for flat Rh(111), and 1.6 to 1.9 for flat Mo(100). On flat Cu(100) they gave a rise of 2 to 4%, where this model gives under 0.5%."], "members": [{"member": "NiSi(001), ending in Si that lies 0.59 Å above the next layer, of Ni", "note": "In this cell the flat bare face is reconstructed, with its outermost atoms 0.31 Å rms off the crystal's period. It may differ in another cell or when warm. Its own record has a further doubt.", "r²SCAN": 0.718, "PBEsol": 0.723, "LAK": 0.712}, {"member": "NiSi(010)", "note": "Its two samples' drift_lost differs by 0.08.", "r²SCAN": 0.914, "PBEsol": 0.906, "LAK": 0.916}], "agreement": {"margin": 0.02, "all methods": {"on_each_member's_sign": {"agree": 2, "disagree": 0}, "on_each_pair's_order": {"agree": 1, "disagree": 0}}, "PBEsol against r²SCAN": {"on_each_member's_sign": {"agree": 2, "disagree": 0}, "on_each_pair's_order": {"agree": 1, "disagree": 0}, "mean_difference": -0.0015, "mean_absolute_difference_as_percent_of_the_mean_size": 0.8, "mean_absolute_difference_in_changes_between_members_as_percent_of_their_mean_size": 6.6}, "LAK against r²SCAN": {"on_each_member's_sign": {"agree": 2, "disagree": 0}, "on_each_pair's_order": {"agree": 1, "disagree": 0}, "mean_difference": -0.002, "mean_absolute_difference_as_percent_of_the_mean_size": 0.5, "mean_absolute_difference_in_changes_between_members_as_percent_of_their_mean_size": 4.1}}}, {"quantity": "one face's added resistivity times the film's thickness, in µΩ cm nm", "methods_and_checks": ["Plane-wave PAW DFT in the DFT code gave the probabilities with which the face reflects each Bloch state at the Fermi level of a half-infinite crystal into each other one. Boltzmann's equation then gave what that costs a current along the face, with the crystal's own band velocities and one mean free path for all states. Nothing is fitted. Structures were relaxed in r²SCAN (with rVV10 under a sheet), in cells about 1 nm wide, but for steps and ordered layers. A learned potential first relaxed any defects and roughness, and annealed or melted any cover that was laid at random, which may have ordered. All methods share those structures. Faces and their endings were chosen by their geometry, and not by their energies. drift_lost is 0 for a face that keeps every electron's velocity along it, and 1 for a diffuse one, and it passes 1 where electrons are turned back. One minus it is the specularity that gives a thick film the same resistivity under Fuchs' boundary condition on this crystal's own Fermi surface. That isn't the one that the free-electron formula would fit, nor the share that keeps its wavevector. The added resistivity times the thickness is for one such face on a film that is much thicker than the mean free path, and doesn't depend on that path. Both are means over the current's directions in the face, unless one is named. A point defect's cross-section is the rise in drift_lost over the flat bare face's, times the area for each defect. The atoms are frozen. Left out are roughness on scales beyond the cell, any conduction by surface states or by a covering layer itself, collisions while an electron lingers at the face, and a thin film's own quantised bands. This method missed its lab check. The main method differed from 14 measured rises in resistivity of thin single-crystal films, of 6 elemental metals, by a factor of 1.8 on average (all too low), with a guessed roughness or cover and the other face diffuse. In the one magnet it was over fourfold too low. It differed from 12 measured effects of covering or roughening a face by a factor of 2.0 on average, and on differences between one metal's covers did hardly better than predicting none. Nearly all of those measurements are from one laboratory. No compound has a firm check. Earlier calculations of scattering at faces missed too. For adsorbates in eight small cells, a cutoff of 570 eV, a thicker slab and a denser self-consistent mesh each moved drift_lost by at most 1.5%, four times the summed k-points by at most 3% (but one bare face's by 7%), and a deeper and finer relaxation by at most 6%. Cells 1.5 times as wide moved it by at most 3% for four rough faces and by +13% for an oxidised one, and raised four lone adsorbates' cross-sections by 0 to 23%. A smearing of 0.2 eV can itself change a face's reflections. Quantum wave packets, in tight-binding models fitted to DFT, were run on wide unrelaxed films 4 to 10 nm thick, with a lifetime of 15 fs. Their rise over the bulk's resistivity was the following multiple of this model's for the same finite film: 1.07 to 1.4 for rough Cu(111) and Cu(100), 1.4 to 1.6 for rough Rh(111), 1.6 to 2.4 for rough Mo(100), 0.8 to 0.9 for flat Cu(111), 1.2 to 1.3 for flat Rh(111), and 1.6 to 1.9 for flat Mo(100). On flat Cu(100) they gave a rise of 2 to 4%, where this model gives under 0.5%."], "members": [{"member": "NiSi(001), ending in Si that lies 0.59 Å above the next layer, of Ni", "note": "In this cell the flat bare face is reconstructed, with its outermost atoms 0.31 Å rms off the crystal's period. It may differ in another cell or when warm. Its own record has a further doubt.", "r²SCAN": 12.69, "PBEsol": 12.54, "LAK": 12.77}, {"member": "NiSi(010)", "note": "Its two samples' drift_lost differs by 0.08.", "r²SCAN": 19.82, "PBEsol": 19.7, "LAK": 19.92}], "agreement": {"margin": 0.3, "all methods": {"on_each_member's_sign": {"agree": 2, "disagree": 0}, "on_each_pair's_order": {"agree": 1, "disagree": 0}}, "PBEsol against r²SCAN": {"on_each_member's_sign": {"agree": 2, "disagree": 0}, "on_each_pair's_order": {"agree": 1, "disagree": 0}, "mean_difference": -0.135, "mean_absolute_difference_as_percent_of_the_mean_size": 0.8, "mean_absolute_difference_in_changes_between_members_as_percent_of_their_mean_size": 0.4}, "LAK against r²SCAN": {"on_each_member's_sign": {"agree": 2, "disagree": 0}, "on_each_pair's_order": {"agree": 1, "disagree": 0}, "mean_difference": 0.09, "mean_absolute_difference_as_percent_of_the_mean_size": 0.6, "mean_absolute_difference_in_changes_between_members_as_percent_of_their_mean_size": 0.3}}}]}